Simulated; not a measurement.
{"formula": "Ti6PtZn5", "space_group": "Cmmm", "property": "magnetic ground state among collinear orders", "method": {"name": "r²SCAN", "program": "dft", "known_error": "On metals with no moment on V to Ni or in an f shell in our tests, it told rightly whether a magnet has a net moment or is an antiferromagnet in 4 of 7, gave moments to 7 of 18 that have no magnetic order, and made weak magnets' moments several times too large. Its competing phases and elements may have used any of our builds. Put on one zero, their energies agreed within 0.13 meV per atom in nine of ten, but about one magnetic run in fifty ended in another state."}, "notes": ["The moments are spins alone, and a site's is that within a sphere whose radius is about 0.4 of its atom's shortest bond.", "A label such as Ti1 counts that element's sites, in the structure's order.", "The values with spin–orbit coupling rest on a further run, with no atom moved and the spins started along c. All the others leave it out.", "r²SCAN can give a metal moments that are too large, or that the real one lacks, and can choose the wrong order."], "caution": "Some of these results are doubtful; see the notes after them.", "structure": {"cell": {"a": 3.963, "b": 12.016, "c": 7.753}, "sites": [["Ti", "4k", 0, 0, 0.2462], ["Ti", "8n", 0, 0.3331, 0.2498], ["Pt", "2b", 0.5, 0, 0], ["Zn", "2c", 0.5, 0, 0.5], ["Zn", "4i", 0, 0.1639, 0], ["Zn", "4j", 0, 0.1656, 0.5]], "relaxed_in": "r²SCAN", "starting_structure": "a calculated one from the Alexandria database"}, "values": {"magnetic_order": "antiferromagnetic", "kind_of_order_is_decided_in_this_method": true, "net_moment_μB_per_formula_unit": 0.0, "site_moments_μB": {"Ti1": [0.67, -0.67], "Ti2": [0.72, -0.72]}, "with_spin_orbit": {"sizes_of_spin_moments_μB": {"Ti": 0.71}}, "without_it_on_the_same_k_points": {"sizes_of_spin_moments_μB": {"Ti": 0.71}}, "list_of_orders": [{"order": "the ground state's order (spins opposed in none of the Ti2–Ti2 pairs at 2.81 Å, all of the Ti1–Ti1 pairs at 3.84 Å and all of the Ti2–Ti2 pairs at 3.88 Å)", "energy_meV_per_magnetic_atom": -8.0}, {"order": "spins opposed in none of the Ti2–Ti2 pairs at 2.81 Å, all of the Ti1–Ti1 pairs at 3.84 Å and half of the Ti2–Ti2 pairs at 3.88 Å", "energy_meV_per_magnetic_atom": -5.1}, {"order": "spins opposed in none of the Ti2–Ti2 pairs at 2.81 Å, none of the Ti1–Ti1 pairs at 3.84 Å and half of the Ti2–Ti2 pairs at 3.88 Å", "energy_meV_per_magnetic_atom": -4.0}, {"order": "parallel spins", "energy_meV_per_magnetic_atom": 0}, {"order": "spins opposed in all of the Ti2–Ti2 pairs at 2.81 Å, all of the Ti1–Ti1 pairs at 3.84 Å and all of the Ti2–Ti2 pairs at 3.88 Å", "energy_meV_per_magnetic_atom": 16.0}]}, "ground_state": {"method": "r²SCAN", "program": "dft", "energy_above_hull_meV_per_atom": 35}, "notes_on_the_results": {"notes": ["By their coarse meshes of k-points, the list's energies can be several meV off.", "Spins are parallel out to 2.82 Å, and opposed in all of the Ti1–Ti1 pairs at 3.82 Å and in all of the Ti2–Ti2 pairs at 3.88 Å. The spins form alternating (001) layers, 3.9 Å apart.", "This is the lowest state found from 33 collinear starts. The list's distances and energies, per Ti, are from rougher runs with fewer k-points, on the structure relaxed from parallel spins. With the two compared states relaxed and with the full k-points, this state lies 7.0 meV per Ti below parallel spins. The list leaves out further states, from +17.9 up."]}}